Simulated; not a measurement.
{"formula": "Na3Ca3GaP4", "space_group": "P6_3mc", "property": "surface energy and band edges", "of": {"face": "(1 0 -1 0)", "termination": "Ca, with 2 Na at 0.70 Å beneath it as cut"}, "method": {"name": "r²SCAN on a slab, with HSE06 for the band edges that are marked so", "program": "dft", "known_error": "In our tests on ten faces, ionisation energies were on average 0.4 eV off in HSE06 and 0.8 in r²SCAN, and up to 1.1 and 1.7 too low (MgO), and seven faces' affinities 0.3 and 0.4 eV off on average, and up to 0.9 and 1.2; the surface energy is untested."}, "notes": ["The slab is bare and stoichiometric. A learned potential (PET-OMat) chose its cut and starting positions, from which r²SCAN relaxed it, with its middle held. A reconstruction may have been missed.", "The remaining notes are on the crystal's structure and ground state.", "The gap in r²SCAN is typically 20 to 30% too narrow, by our tests."], "values": {"surface_energy_J_per_m2": 0.54, "ionisation_energy_eV": 2.48, "electron_affinity_eV": 1.34, "ionisation_energy_hse06_eV": 2.66, "electron_affinity_hse06_eV": 1.16, "gap_at_face_eV": 1.14, "tensile_surface_stress_averaged_over_directions_N_per_m": 0.0, "outer_atoms_move_out_from_slab_middle_A": {"Ca": -0.3}}, "structure": {"cell": {"a": 9.15, "c": 7.017}, "sites": [["Na", "6c", 0.1364, 0.8636, 0], ["Ca", "6c", 0.4757, 0.5243, 0.3272], ["Ga", "2b", "1/3", "2/3", 0.7064], ["P", "2b", "1/3", "2/3", 0.0551], ["P", "6c", 0.1913, 0.8087, 0.5998]], "relaxed_in": "r²SCAN", "starting_structure": "a measured one from the Crystallography Open Database", "slab": {"atoms": 66, "thickness_A": 23.8, "surface_cell": {"a": 7.02, "b": 9.15, "gamma": 90.0}}}, "ground_state": {"method": "r²SCAN", "program": "dft", "energy_above_hull_meV_per_atom": 0, "magnetic_order": "none"}, "notes_on_the_results": {"notes": ["The cut breaks 6.2 Ca–P (3.16 Å) and 6.2 Na–P (2.79 Å) bonds per nm², besides 3.1 Ca–P (3.42 Å) contacts, for the two new faces together."]}, "run_times": {"this_property": ["The learned potential PET-OMat, first guess at the structure, which DFT may not use (22 atoms): 7 s on 4 vCPUs (AMD EPYC).", "The learned potential PET-OMat, screening and relaxations of candidate slabs, 3 runs (at most 128 atoms): from 70 s (1 face) to 5.3 min (12 faces) on 16 vCPUs, summing to 8.2 min.", "r²SCAN relaxation in a fixed cell, 6 runs (cell with vacuum): from 34 s (44 atoms, 6 k-points, 5 steps) to 7.8 min (132 atoms, 6 k-points, 6 steps) on 16 vCPUs (Intel Xeon), summing to 15 min.", "r²SCAN single point, 14 runs: from 21 s (44 atoms, 9 k-points, cell with vacuum) to 16 min (132 atoms, 24 k-points, cell with vacuum) on 16 vCPUs, summing to 40 min.", "r²SCAN single point, 5 runs: from 26 s (22 atoms, 36 k-points) to 96 s (44 atoms, 4 k-points, cell with vacuum) on 4 vCPUs (Intel Xeon), summing to 4.5 min.", "r²SCAN single point with band energies, 3 runs (bands at 14 k-points, cell with vacuum): from 91 s (66 atoms, 9 k-points) to 13 min (132 atoms, 8 k-points) on 16 vCPUs (Intel Xeon), summing to 25 min.", "r²SCAN single point with band energies, 2 runs (22 atoms, bands at 1 k-point): 29 s (3×3×3 k-mesh) and 35 s (36 k-points) on 4 vCPUs (Intel Xeon).", "HSE06 single point, 3 runs: from 41 s (22 atoms, 36 k-points) to 2.5 min (66 atoms, 2 k-points, cell with vacuum) on 16 vCPUs (Intel Xeon), summing to 4.3 min.", "Together these used 25 vCPU-hours.", "These runs were for 4 cuts of its faces together."]}}